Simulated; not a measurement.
{"property": "core-level binding energies and their shifts (XPS)", "surface": "bare C54-TiSi₂(001)", "species": "F2 (fluorine), after a reaction on the surface. It is split into 2 × F (bonded to the surface's Ti). Within the adsorbate 1 F–F bond opened.", "structure_from": "r²SCAN+rVV10 in our DFT code relaxed it, after a search with a learned potential. That search was for the whole adsorbate and met this product on the way, so other products may lie lower, and the barrier to it wasn't calculated. In that functional it lies at -9.69 eV from the clean slab and the free adsorbate.", "series": ["Core levels of the products of the adsorption of the halogens on bare C54-TiSi₂(001), changing the halogen", "Core levels of the products of the adsorption of fluorinating gases on bare C54-TiSi₂(001), changing the gas", "Core levels of the products of the adsorption of F2 on bare silicides and aluminides, changing the compound"], "slab": "The slab was cut from the bulk crystal, with 4 atomic layers. The lowest 2 are held at the bulk's places. Here its cell has 32 Ti, 64 Si and 2 F in all, on 1.57 nm², which makes 0.64 of the added species per nm². This four-layer slab takes a slight (2×1) distortion, which is calculated and not a measured one. The clean face is metastable, as a rearranged form of a slab of 96 atoms lies about 1.1 eV lower in r²SCAN+rVV10.", "definition": "A binding energy is the energy that takes one electron out of that atom's core shell, with the other electrons relaxed and the nuclei held, as in the main line of an X-ray photoelectron spectrum (XPS). It counts from the Fermi level. For a shift from a gas, the clean face's work function is added. A shift is this line less the other, so that a positive one is a higher binding energy. Its initial-state part is the change in the depth of the shell's Kohn–Sham level without a hole, and its final-state part is the rest, which is negative where the hole is better screened. Satellites, multiplets and vibrations are left out.", "method": "Plane-wave PAW DFT in VASP 6.6.1, in r²SCAN, RPBE and PBEsol, all on that one structure, with a cutoff of 450 eV, real-space projectors, Gaussian smearing of 0.15 eV, a Γ-centred 3×3 mesh, and the Coulomb kernel cut off across the vacuum. The PAW files are Ti_sv, Si_GW and F. Each energy is the difference of two self-consistent total energies, with and without the hole (ΔSCF). The hole is spherical and has no spin, and the rest of the core is frozen. The runs have no spin. The electron goes to the Fermi level. Our own classical correction, for a charge and its mirror image with the calculated dipole, takes out the repulsion of the hole's periodic images. Charges are Bader's, from critic2, and count the hole's own. They're only a rough guide to a shift, since a hole makes its atom's basin swell, and the border between two atoms of one element moves easily. So a species' gain of Bader electrons overstates what the hole draws from the slab, most of all where its atom is bonded to the surface. A bond here is a distance within about 0.4 Å of the sum of two covalent radii.", "scale": "The calculation gives only differences, so each functional is made to match one measured line of each element, which no shift depends on: F 1s at 694.31 eV in HF gas (as given by Beach, 1985); Ti 2p3/2 at 453.8 eV from the Fermi level in titanium (as given by the X-Ray Data Booklet); Si 2p3/2 at 107.1 eV in SiH4 gas (our estimate from the 107.3 eV that Ozaki et al., 2016 give for Si 2p, which we take for the doublet's centre).", "known_errors": "Our lab check was on faces of metals, clean and with atoms or small molecules. r²SCAN missed 19 measured shifts of the substrate's own top atoms by 0.07 eV on average, or 20% of their mean size (RPBE by 0.06 eV and PBEsol by 0.06 eV), and by 0.1 at most, and had the right sign in 15 of the 15 of 0.2 eV or more. It missed 34 binding energies by 0.20 eV on average, or 0.05% (RPBE by 0.26 eV and PBEsol by 0.27 eV), and by 0.7 at most. In a change of those from one species or surface to another it missed by 0.29 eV, or 23% of the changes' mean size. That met our own marks. It had no case like this one, with such a species on this sort of substrate, so these values' errors may be larger. The scale of Ti is set in a metallic crystal, and carries over to other materials less well. On such scales r²SCAN's binding energies of gases were off from measurements by -0.1 to +0.1 eV for Sn, -1.2 to -0.3 eV for Ti, -1.1 to -0.3 eV for Cr, +0.3 to +0.4 eV for Fe and +0.2 to +0.9 eV for Co (at most 0.3%), and no other element was tested. A distance between such a line and another element's has that error too, and shifts between like compounds should be surer. On the molecules by which we chose the PAW files, r²SCAN's shifts differed on average from those of all-electron PySCF, whose whole core relaxes, by 0.03 eV for F (3%; 8 molecules; 0.01 eV in the final-state part alone), 0.09 eV for Ti (3%; 3 molecules; 0.10 eV in the final-state part alone) and 0.18 eV for Si (7%; 6 molecules; 0.11 eV in the final-state part alone). In tests on Al, Cu or Ru, a line moved by 0.02 eV on average and 0.07 at most with the holes twice as far apart, at the same coverage (6 holes, in PBEsol); by 0.01 eV on average and 0.02 at most with a finer k-mesh (6 holes, in PBEsol); by 0.04 eV on average and 0.14 at most with a cutoff of 600 eV and exact projectors (6 holes, in r²SCAN). At the top of a tall species the holes' distance moved one by 0.11 eV. No thicker slab of a metal was tested. No shift of a surface species from a free molecule was checked against measurements, and such a one also has the error of the face's vacuum level. The lines are for this coverage, and include the field of the species in the other cells. In three PBEsol tests outside metals, a quarter of the coverage moved a line by 0.14 to 0.37 eV, or 14 to 27% of the species' change to the vacuum level. A line also depends on its structure: bonds 0.02 Å shorter moved one molecule's Hf 4f by 0.22 eV.", "substrate": {"about": "Its own lines are of a hole in a supercell of 108 atoms of the bulk crystal, at the slab's calculated lattice. The scales' crystals have lattices of their own, so even a pure metal's line can differ a little from the one that sets its scale.", "binding_energy_eV": {"Ti 2p3/2": {"r²SCAN": 453.35, "RPBE": 453.39, "PBEsol": 453.36}, "Si 2p3/2": {"r²SCAN": 98.97, "RPBE": 99.08, "PBEsol": 99.16}}, "clean_face's_work_function_eV": {"r²SCAN": 3.76, "RPBE": 3.66, "PBEsol": 3.84}, "work_function_with_the_species_in_r²SCAN_eV": 4.32}, "lines": [{"line": "F 1s", "atom": "F1", "which_is": "F, bonded to Ti of the surface", "atoms_like_it_with_itself": 2, "bond_lengths_ang": {"surface Ti": [1.8]}, "height_over_the_clean_face's_outermost_heavy_atom_ang": 1.9, "binding_energy_eV": {"r²SCAN": 683.78, "RPBE": 683.74, "PBEsol": 683.84}, "shifts": [{"from": "free F2's F bonded to F", "eV": {"r²SCAN": -9.2, "RPBE": -9.27, "PBEsol": -9.15}, "initial-state_part_in_r²SCAN_eV": -4.61, "final-state_part_in_r²SCAN_eV": -4.59}], "in_r²SCAN": {"bader_charge_without_and_with_the_hole_e": [-0.68, -0.01], "species'_gain_of_bader_electrons_with_the_hole": 0.34, "correction_for_the_hole's_images_already_included_eV": -0.01}}, {"line": "Ti 2p3/2", "atom": "Ti2", "which_is": "surface Ti bonded to 8 Si, and to F of the species", "atoms_like_it_with_itself": 2, "bond_lengths_ang": {"Si": "2.66 to 2.94", "species F": [1.8]}, "height_over_the_clean_face's_outermost_heavy_atom_ang": 0.1, "binding_energy_eV": {"r²SCAN": 454.52, "RPBE": 454.48, "PBEsol": 454.45}, "shifts": [{"from": "the substrate's own line", "eV": {"r²SCAN": 1.17, "RPBE": 1.09, "PBEsol": 1.09}, "initial-state_part_in_r²SCAN_eV": 1.39, "final-state_part_in_r²SCAN_eV": -0.22}], "in_r²SCAN": {"bader_charge_without_and_with_the_hole_e": [1.5, 1.09], "correction_for_the_hole's_images_already_included_eV": 0.0}}], "agreement_of_the_functionals": {"shifts_whose_sign_they_agree_on": 2, "shifts_whose_sign_they_disagree_on": 0, "their_mean_span": "0.10 eV, or 2% of the shifts' mean size"}, "clean_face's_top_atoms'_binding_energies_in_r²SCAN_eV": ["Ti bonded to 8 Si, 0.1 Å deep: 453.74", "Ti bonded to 10 Si, 2.2 Å deep: 453.35", "Ti bonded to 10 Si, 2.1 Å deep: 453.68"], "structure": {"about": "In Å, with z along the outward normal. The atoms with lines are numbered, and the rest of the species and the slab's nearest atoms follow.", "cell_ang": [[12.547, 0.0, 0.0], [-1.763, 12.492, 0.0], [0.0, 0.0, 19.0]], "atoms": ["F1 0.00 0.00 0.00", "Ti2 -0.04 0.03 -1.80", "F -4.63 -1.43 0.00", "Ti -4.59 -1.46 -1.80", "Si 0.41 -1.28 -4.07", "Si -0.89 2.54 -2.01", "Si -0.53 1.34 -4.10", "Si -1.74 -2.17 -2.04", "Si 2.69 -0.67 -2.03", "Si 0.86 -2.66 -1.93", "Si 1.68 2.38 -2.03", "Si -2.88 0.74 -2.04", "Ti 2.17 0.84 -4.04", "Ti -2.31 -0.72 -4.06", "Si -3.74 -3.97 -2.01", "Si -5.49 1.23 -1.94", "Si -7.32 -0.76 -2.03", "Si -6.31 -3.81 -2.03"]}, "run_times": ["the ground state of a slab in VASP, in PBEsol and then RPBE and then r²SCAN (98 atoms): 2,770 s on 16 vCPUs (AMD EPYC).", "a core hole of a slab in VASP, in PBEsol and then RPBE and then r²SCAN, 2 runs (98 atoms): 3,247 to 3,501 s each on 16 vCPUs (AMD EPYC)."]}